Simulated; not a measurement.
{"formula": "C14H14AgClN4O6", "space_group": "C2/c", "property": "relaxed structure and formation energy", "method": {"name": "r²SCAN+rVV10", "program": "dft", "known_error": "On molecular and organic crystals with hydrogen in our tests, none with a Hubbard U, it put 14 formation energies 0.1 eV per atom below their measured enthalpies, and made volumes 5% too small, on average. Its competing phases and elements may have used any of our builds. Put on one zero, their energies agreed within 0.13 meV per atom in nine of ten, but about one magnetic run in fifty ended in another state."}, "notes": ["The hull is built from a list of measured and predicted phases of these elements, in the same method. Most of those were relaxed by a learned potential and then loosely by DFT, which in a few left the potential's cell as it was.", "In our tests the cohesive energies of 22 transition metals missed by 0.4 eV per atom on average, and a compound carries its elements' errors in proportion.", "The formation energy leaves out zero-point energy, which matters with so much hydrogen, and in our tests those of compounds rich in N–H bonds lay 0.06 to 0.19 eV per atom below their measured enthalpies.", "An organic compound can lie far above the hull and still keep, since its bonds change only over high barriers.", "The groups are judged by their atoms' distances, and leave out bonds to metals.", "A label such as C1 counts that element's sites, in the structure's order.", "The formation energy is relative to fcc Ag, graphite, O₂ molecules, N₂ molecules, H₂ molecules and Cl₂ molecules.", "Our list of phases has no other structure of this formula, so none was compared.", "r²SCAN+rVV10 puts Cu's and Ag's filled d levels too high, so such a compound's gap is typically 0.6 to 1.1 eV too narrow, and can close."], "structure": {"cell": {"a": 23.24, "b": 5.054, "c": 13.561, "beta": 108.56}, "sites": [["Ag", "4a", 0, 0, 0], ["C", "8f", 0.0779, 0.4927, 0.4951], ["C", "8f", 0.1074, 0.2929, 0.6563], ["C", "8f", 0.1212, 0.31, 0.0299], ["C", "8f", 0.1514, 0.4848, 0.6975], ["C", "8f", 0.158, 0.3115, 0.1329], ["C", "8f", 0.1913, 0.4513, 0.807], ["C", "8f", 0.2395, 0.1661, 0.5379], ["O", "8f", 0.0335, 0.2573, 0.1997], ["O", "8f", 0.0423, 0.0727, 0.8272], ["O", "8f", 0.2015, 0.2267, 0.8453], ["N", "8f", 0.0709, 0.2976, 0.5576], ["N", "8f", 0.2164, 0.3285, 0.3585], ["H", "8f", 0.0481, 0.4889, 0.4153], ["H", "8f", 0.101, 0.1333, 0.705], ["H", "8f", 0.1255, 0.1607, 0.9755], ["H", "8f", 0.1921, 0.1601, 0.1617], ["H", "8f", 0.196, 0.2426, 0.5407], ["H", "8f", 0.2031, 0.1464, 0.3275], ["H", "8f", 0.2334, 0.0386, 0.0117], ["Cl", "4e", 0, 0.0922, 0.25]], "relaxed_in": "r²SCAN+rVV10", "before_relaxation": {"source": "a measured one from the Crystallography Open Database", "space_group": "C2/c", "cell": {"a": 24.065, "b": 5.124, "c": 13.928, "beta": 110.76}, "sites": [["Ag", "4a", 0, 0, 0], ["C", "8f", 0.0771, 0.4887, 0.4977], ["C", "8f", 0.1059, 0.3023, 0.6582], ["C", "8f", 0.1199, 0.3193, 0.0319], ["C", "8f", 0.1501, 0.4879, 0.6989], ["C", "8f", 0.1567, 0.3176, 0.1343], ["C", "8f", 0.1907, 0.4567, 0.8088], ["C", "8f", 0.2399, 0.1717, 0.5369], ["O", "8f", 0.0329, 0.2454, 0.2042], ["O", "8f", 0.0394, 0.0727, 0.8275], ["O", "8f", 0.2016, 0.2368, 0.8465], ["N", "8f", 0.0696, 0.3008, 0.5595], ["N", "8f", 0.2151, 0.3254, 0.3594], ["H", "8f", 0.0525, 0.4891, 0.429], ["H", "8f", 0.1013, 0.1725, 0.7015], ["H", "8f", 0.124, 0.193, 0.9869], ["H", "8f", 0.1853, 0.1881, 0.1594], ["H", "8f", 0.2031, 0.2444, 0.5389], ["H", "8f", 0.2038, 0.1774, 0.3299], ["H", "8f", 0.2323, 0.007, 0.0129], ["Cl", "4e", 0, 0.0879, 0.25]]}}, "values": {"formation_energy_eV_per_atom": -0.165, "energy_above_hull_meV_per_atom": 424, "cohesive_energy_eV_per_atom": 4.7, "band_gap_eV": 2.45, "gap_is_direct": true, "least_direct_gap_eV": 2.45, "density_g_per_cm3": 2.1, "volume_Å3_per_atom": 9.44, "magnetic_order": "none", "covalent_groups_of_non_metals_per_formula_unit": {"C14H14N4O2": 1, "ClO4": 1}, "dimensions_of_bonding": 1, "is_polar": false, "nearest_neighbours_Å": {"N–H": 1.02, "C–H": 1.08, "C–O": 1.24, "C–N": 1.34, "C–C": 1.39, "O–Cl": 1.45, "Ag–N": 2.18}, "neighbours": {"Ag": "2 N at 2.18 Å (180° apart) and 4 O (2 at 2.84 and 2 at 2.88 Å)", "C1 and C2": "1 H at 1.08 Å, 1 N at 1.34 Å and 1 C at 1.39 Å (N–C–C 122 to 123°)", "C3 and C5": "1 H at 1.08 Å and 2 C at 1.39 Å (C–C–C 119°)", "C4": "3 C (2 at 1.39 and 1 at 1.49 Å)", "C6": "1 O at 1.24 Å, 1 N at 1.34 Å and 1 C at 1.49 Å", "C7": "2 H at 1.09 and 1.10 Å (109° apart), 1 N at 1.45 Å and 1 C at 1.53 Å (N–C–C 111°)", "O1 and O2": "1 Cl at 1.45 Å and 1 Ag at 2.84 to 2.88 Å (Cl–O–Ag 99 to 101°)", "O3": "1 C at 1.24 Å", "N1": "2 C at 1.34 Å (119° apart) and 1 Ag at 2.18 Å", "N2": "1 H at 1.02 Å and 2 C at 1.34 and 1.45 Å (C–N–C 123°)", "H1, H2, H3, H4, H5 and H7": "1 C at 1.08 to 1.10 Å", "H6": "1 N at 1.02 Å, facing 1 O at 1.90 Å (N–H···O 149°)", "Cl": "4 O at 1.45 Å"}, "shortest_distances_of_other_pairs_Å": {"Ag–C": 3.09}, "lowest_mixture_of_other_formulas": [{"formula": "NH4HCO3", "space_group": "Pccn", "share_of_atoms": 0.5, "formation_energy_eV_per_atom": -0.965, "structure_is_from": "the Materials Project"}, {"formula": "C", "share_of_atoms": 0.3}, {"formula": "NH4Cl", "space_group": "P-43m", "share_of_atoms": 0.15, "formation_energy_eV_per_atom": -0.706, "structure_is_from": "the Materials Project"}, {"formula": "N2", "space_group": "P4_2/mnm", "share_of_atoms": 0.025, "formation_energy_eV_per_atom": -0.047, "structure_is_from": "the Materials Project"}, {"formula": "Ag", "share_of_atoms": 0.025}], "energy_above_that_mixture_meV_per_atom": 424}, "measured": ["Measured at 223 K: a = 24.065 Å, b = 5.124 Å, c = 13.928 Å and β = 110.76° (Muthu et al., Journal of the Chemical Society, Dalton Transactions, 2001; COD 7010936). The relaxed volume is 6.0% smaller. In the measured cell, the relaxed fractional coordinates put every atom but H within 0.10 Å of its measured place, and every H within 0.25 Å. A measured place of H is often rough, above all where it was found with X-rays, which hardly see H and put it too near the atom that it is bonded to."], "notes_on_the_results": {"notes": ["DFT reaches this structure both by itself and after a learned potential has taken the relaxation's first steps. No distortion of lower symmetry was looked for, except any that an order of spins or orbitals brings, so the crystal may be unstable against one.", "Its volume ends 6% smaller than in the measured structure from which it began. The calculation leaves out thermal and zero-point expansion.", "Through its 4 O and 2 N, Ag shares edges with 2 Cl. Through its 4 O, Cl shares edges with 2 Ag. That count leaves out C.", "The strongest bonds, judged by their lengths, form chains and separate ClO₄ groups, and the shortest contact between those is O–H at 1.90 Å. That joins two of one kind of part, and not parts of different kinds. Between atoms other than H it is O–N at 2.83 Å.", "No moments survive from a start with parallel spins.", "The band gap is direct, at Γ. The valence bands are as high at the zone-boundary point k = (0.5, 0.5, 0), to within 0.01 eV. Here k is in the reciprocal axes of the conventional cell."]}, "run_times": {"relaxation_and_ground_state": ["The learned potential PET-MAD, first guess at the structure, which DFT may not use (80 atoms): 4.2 min on 4 vCPUs (Intel Xeon).", "r²SCAN+rVV10 single point, 2 runs (80 atoms, 15 k-points, spin-polarised): 18 s each on 16 vCPUs (AMD EPYC).", "r²SCAN+rVV10 relaxation, 4 runs (80 atoms): from 19 s (10 k-points, 5 steps) to 35 s (10 k-points, 13 steps) on 16 vCPUs (AMD EPYC), summing to 1.9 min.", "r²SCAN+rVV10 single point with band energies, 2 runs (80 atoms, 15 k-points): 23 s (bands at 32 k-points) and 36 s (bands at 59 k-points) on 16 vCPUs (AMD EPYC).", "Together these used 73 vCPU-minutes."]}}